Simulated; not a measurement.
{"formula": "Cs2CoS2", "space_group": "Ibam", "property": "effective masses", "method": {"name": "r²SCAN+rVV10 without spin–orbit coupling or phonons, as the bare bands' conductivity masses, averaged over each edge's carriers at 300 K", "program": "The DFT code and BoltzTraP2 26.3.1", "known_error": "We have no test on magnets or on bands as narrow as its electrons' and holes', whose masses depend strongly on the functional, and whose real carriers often hop as small polarons."}, "notes": ["A carrier's mass is the harmonic mean over directions.", "The distance to the next band is the least at one k-point, among the states within 0.1 eV of the edge.", "The moments are held in their order, which a real crystal may have lost at 300 K. Another order, even of nearly the same energy, can halve or double a heavy mass.", "The remaining notes are on the crystal's structure and ground state.", "Without a U, the gap in r²SCAN+rVV10 of a compound with moments on an open d shell can be several times too narrow.", "r²SCAN+rVV10 can choose the wrong magnetic order, or give one to a crystal that really has none."], "caution": "Some of these results are doubtful; see the notes after them.", "structure": {"cell": {"a": 7.165, "b": 13.72, "c": 6.248}, "sites": [["Cs", "8j", 0.163, 0.3493, 0], ["Co", "4a", 0, 0, 0.25], ["S", "8j", 0.1666, 0.0908, 0]], "relaxed_in": "r²SCAN+rVV10", "starting_structure": "a calculated one from the Materials Project"}, "values": {"electron_mass_mₑ": 4.5, "electron_masses_by_direction_mₑ": {"along c": 1.9, "along b": 14, "along a": 14}, "electron_density_of_states_mass_mₑ": 6.1, "effective_density_of_conduction_states_at_300_K_per_cm3": 3.8e+20, "distance_to_the_next_conduction_band_of_its_spin_eV": 0.0, "hole_mass_mₑ": 3.8, "hole_masses_by_direction_mₑ": {"along c": 1.5, "along b": 18, "along a": 20}, "hole_density_of_states_mass_mₑ": 7.2, "effective_density_of_valence_states_at_300_K_per_cm3": 4.8e+20, "distance_to_the_next_valence_band_of_its_spin_eV": 0.0}, "ground_state": {"method": "r²SCAN+rVV10", "program": "dft", "energy_above_hull_meV_per_atom": 0, "magnetic_order": "antiferromagnetic"}, "notes_on_the_results": {"notes": ["The gap of these bands, 1.48 eV, is well under HSE06's, 3.44, but HSE06 can overstate the gaps of such compounds, so either may be the nearer.", "The magnetic cell is twice as large as the crystal's primitive cell. That folds the bands, so the next band can be the same one, brought from another wavevector."]}, "run_times": {"this_property": ["r²SCAN+rVV10 single point with band energies, 6 runs (20 atoms, 64 k-points, spin-polarised): from 13 s (bands at 1 k-point) to 1.7 min (bands at 320 k-points) on 16 vCPUs (AMD EPYC), summing to 6.3 min.", "BoltzTraP2, band interpolation and Boltzmann transport (20 atoms, 20 bands, 410 irreducible k-points): 4 s on 4 vCPUs (Intel Xeon).", "Together these used 1.7 vCPU-hours."]}}